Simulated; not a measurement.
{"formula": "MnFeAl2", "space_group": "Pmmm", "property": "surface energy and work function", "of": {"face": "(0 1 0)", "terminations": ["2 Al, with MnFe at 1.70 Å beneath it as cut", "MnFe, with 2 Al at 1.70 Å beneath it as cut"]}, "method": {"name": "r²SCAN on a slab", "program": "dft", "known_error": "In our r²SCAN tests on four faces of Fe and Ni, work functions were 0.25 to 1.0 eV too low, and Fe's mean surface energy matched measurement; other magnets' are untested."}, "notes": ["The slab was started in the crystal's magnetic order, and no other was tried at the face.", "The surface stress is rough: in our test on one face of a metal, it went from 0.8 to 1.9 N/m with the mesh and the thickness.", "The moments are sizes, for each element's outermost atoms, however deep those lie. Each is within a sphere whose radius is about 0.4 of its atom's shortest bond, so a change in that bond at the face changes the value by that alone.", "The cut breaks 25.7 Fe–Al (2.57 Å) and 25.7 Mn–Al (2.64 Å) bonds per nm², for the two new faces together.", "The slab's two sides differ, so its energy and stress are their means, and any pair of numbers is in the order of the terminations.", "The slab is bare and stoichiometric. A learned potential (PET-OMat) chose its cut and starting positions, from which r²SCAN relaxed it, with its middle held. A reconstruction may have been missed, and no other thickness was tried.", "The remaining notes are on the crystal's structure and ground state.", "r²SCAN puts the magnetic metals Cr, Fe and Co too low in energy beside many of their compounds, so one that has been made can seem unstable, most of all where that element is among its competing phases.", "r²SCAN can give a metal moments that are too large, or that the real one lacks, and can choose the wrong order."], "caution": "The crystal's structure or ground state is in some doubt; see the notes after the results.", "values": {"mean_surface_energy_J_per_m2": 2.23, "work_function_eV": [3.62, 3.99], "mean_tensile_surface_stress_averaged_over_directions_N_per_m": -0.4, "outer_atoms_move_out_from_slab_middle_A": [{"Al": -0.26}, {"Mn": 0.18, "Fe": -0.02}], "moment_within_spheres_of_topmost_atoms_μB": [{"Mn": 3.08, "Fe": 1.68}, {"Mn": 4.17, "Fe": 2.74}], "their_moment_within_spheres_in_the_crystal_μB": [{"Mn": 3.29, "Fe": 2.18}, {"Mn": 3.29, "Fe": 2.18}]}, "structure": {"cell": {"a": 2.785, "b": 3.403, "c": 5.592}, "sites": [["Mn", "1a", 0, 0, 0], ["Fe", "1c", 0, 0, 0.5], ["Al", "2t", 0.5, 0.5, 0.2605]], "relaxed_in": "r²SCAN", "starting_structure": "a calculated one from the Alexandria database", "slab": {"atoms": 32, "thickness_A": 13.6, "surface_cell": {"a": 5.59, "b": 5.57, "gamma": 90.0}}}, "ground_state": {"method": "r²SCAN", "program": "dft", "energy_above_hull_meV_per_atom": 29, "magnetic_order": "antiferromagnetic"}, "notes_on_the_results": {"notes": ["Another cut of this face gives 2.25 J/m².", "The remaining notes are on the crystal's structure and ground state.", "The crystal's relaxation began in space group P4/mmm with 4 atoms in the primitive cell, and didn't keep that symmetry.", "The crystal lies 29 meV per atom above another structure of this formula, one from our own calculations in space group I4/mmm.", "Against the structure on which the magnetic orders were first compared, the lowest one's relaxation strains the crystal by up to 11.0%."]}, "run_times": {"this_property": ["The learned potential PET-OMat, first guess at the structure, which DFT may not use (8 atoms): 11 s on 4 vCPUs (AMD EPYC).", "The learned potential PET-OMat, screening and relaxations of candidate slabs, 3 runs (at most 96 atoms): from 25 s (1 face) to 1.7 min (12 faces) on 16 vCPUs (AMD EPYC), summing to 2.8 min.", "r²SCAN relaxation in a fixed cell, 5 runs (spin-polarised, cell with vacuum): from 20 s (16 atoms, 77 k-points, 4 steps) to 59 s (32 atoms, 49 k-points, 7 steps) on 16 vCPUs (AMD EPYC), summing to 3.4 min.", "r²SCAN single point, 9 runs (spin-polarised): from 15 s (8 atoms, 2,000 k-points) to 59 s (32 atoms, 100 k-points, cell with vacuum) on 16 vCPUs (AMD EPYC), summing to 5.2 min.", "Together these used 3.1 vCPU-hours.", "These runs were for 5 cuts of its faces together."]}}